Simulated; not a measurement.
{"formula": "TmAgTe2", "space_group": "P-42_1m", "property": "infrared spectrum", "method": {"name": "r²SCAN+rVV10, from the harmonic vibrations at Γ and the Born charges, with the response to a field in r²SCAN", "program": "our DFT code", "known_error": "In our tests of r²SCAN on 200 measured infrared and Raman lines of 41 crystals, half of the frequencies were within 1.6% and nine in ten within 7%, soft ones worst, but no intensity was compared with a measurement; none of those tests used our PAW files with 4f in the core."}, "notes": ["By symmetry, the optical modes are 3A1 + 2B1, seen in Raman spectra alone; 3B2 + 6E, seen in both Raman and infrared spectra; and A2, seen in neither.", "Only a few kinds of bond are examined in naming a mode's motion, so it may also stretch others.", "The lines are at their harmonic, transverse frequencies. Stability away from Γ wasn't calculated. Intensities are areas, averaged over directions and for a mole of the formula as it's written. A relative one has the largest as 100, and is null where symmetry forbids the line. Brackets give the direction of the field that is absorbed. Only the main shares of the kinetic energy are given.", "The values leave out spin–orbit coupling.", "The remaining notes are on the crystal's structure and ground state.", "Tm is calculated as trivalent, with its 4f electrons held in the core, so their moment and levels are left out. Its PAW file is pslibrary's, regenerated with an added f projector that was set by agreement with VASP.", "Tm's empty 4f level may really lie below the conduction band, and narrow the gap.", "r²SCAN+rVV10 puts Cu's and Ag's filled d levels too high, so such a compound's gap is typically 0.6 to 1.1 eV too narrow, and can close.", "The ground state's values with spin–orbit coupling are our DFT code's without it, plus the changes that VASP finds in r²SCAN, since our DFT code can't add it with our PAW files that hold 4f electrons in the core."], "caution": "Some of these results are doubtful; see the notes after them.", "values": {"infrared_active_lines": 9, "strongest_line_cm-1": 116, "its_intensity_km_per_mol": 260, "total_intensity_km_per_mol": 694, "highest_polar_longitudinal_frequency_cm-1": 167, "lines": [{"frequency_cm-1": 38, "symmetry": "E (⊥ c)", "relative_intensity": 3, "raman_active": true, "kinetic_energy": "Ag 42%, Tm 30%, Te 29%"}, {"frequency_cm-1": 41, "symmetry": "B1", "relative_intensity": null, "raman_active": true, "kinetic_energy": "Ag 67%, Te 33%"}, {"frequency_cm-1": 57, "symmetry": "A1", "relative_intensity": null, "raman_active": true, "kinetic_energy": "Tm 68%, Te 32%"}, {"frequency_cm-1": 69, "symmetry": "E (⊥ c)", "relative_intensity": 0, "raman_active": true, "kinetic_energy": "Ag 76%, Te 22%"}, {"frequency_cm-1": 77, "symmetry": "B2 (∥ c)", "relative_intensity": 0, "raman_active": true, "kinetic_energy": "Ag 75%, Tm 22%"}, {"frequency_cm-1": 89, "symmetry": "B1", "relative_intensity": null, "raman_active": true, "kinetic_energy": "Te 67%, Ag 33%", "motion": "stretches Ag–Te"}, {"frequency_cm-1": 103, "symmetry": "E (⊥ c)", "relative_intensity": 0, "raman_active": true, "kinetic_energy": "Tm 66%, Te 30%"}, {"frequency_cm-1": 116, "symmetry": "E (⊥ c)", "relative_intensity": 100, "raman_active": true, "kinetic_energy": "Te 52%, Ag 34%", "motion": "stretches Ag–Te"}, {"frequency_cm-1": 116, "symmetry": "A2", "relative_intensity": null, "raman_active": false, "kinetic_energy": "Te 100%", "motion": "stretches Ag–Te"}, {"frequency_cm-1": 117, "symmetry": "B2 (∥ c)", "relative_intensity": 83, "raman_active": true, "kinetic_energy": "Te 51%, Tm 45%", "motion": "stretches Tm–Te"}, {"frequency_cm-1": 128, "symmetry": "E (⊥ c)", "relative_intensity": 0, "raman_active": true, "kinetic_energy": "Te 49%, Tm 33%, Ag 19%"}, {"frequency_cm-1": 130, "symmetry": "A1", "relative_intensity": null, "raman_active": true, "kinetic_energy": "Te 71%, Tm 29%", "motion": "stretches Tm–Te"}, {"frequency_cm-1": 133, "symmetry": "A1", "relative_intensity": null, "raman_active": true, "kinetic_energy": "Te 97%", "motion": "stretches Tm–Te"}, {"frequency_cm-1": 143, "symmetry": "E (⊥ c)", "relative_intensity": 76, "raman_active": true, "kinetic_energy": "Te 71%, Tm 24%", "motion": "stretches Tm–Te"}, {"frequency_cm-1": 154, "symmetry": "B2 (∥ c)", "relative_intensity": 4, "raman_active": true, "kinetic_energy": "Te 97%", "motion": "stretches Tm–Te"}]}, "structure": {"cell": {"a": 7.041, "c": 4.57}, "sites": [["Ag", "2a", 0, 0, 0], ["Tm", "2c", 0, 0.5, 0.1973], ["Te", "4e", 0.2023, 0.7023, 0.7096]], "relaxed_in": "r²SCAN+rVV10", "starting_structure": "a calculated one from the Materials Project"}, "ground_state": {"method": "r²SCAN+rVV10", "program": "our DFT code", "energy_above_hull_meV_per_atom": 0, "magnetic_order_without_4f_moments": "none"}, "repeats": [{"of": "the infrared spectrum", "report": ["Where the record gives no value, any figure that this repeat has for it isn't a value either.", "The force constants were calculated again, by displacements in VASP with r²SCAN+rVV10, on the first calculation's structure, with no atom relaxed again. The highest mode lies at 155 cm⁻¹. The line at 116 cm⁻¹ moves to 116. The strengths rest on Born charges from finite fields in VASP with r²SCAN+rVV10. The strongest line, at 116 cm⁻¹ and of symmetry E, has 258 km/mol for each formula unit. All the infrared modes together have 690, or 6.09 km/mol for each Å³. The strongest has 37% of the whole spectrum's strength. The next, at 117 cm⁻¹, is 83% as strong as the strongest, so a small error could make them change places.", "The f projector that our DFT code uses for Tm was set by agreement with VASP, so the two codes aren't wholly independent here."]}], "notes_on_the_results": {"notes": ["The second strongest line, at 117 cm⁻¹, is 83% as strong as the strongest, so a small error could make them change places.", "The Born charges, as means over directions and each element's atoms, are 0.99 for Ag, 4.29 for Tm and −2.64 for Te. A line's dipole needn't follow from the mean Born charges, since their principal values run from −3.59 to −1.71 for Te."]}, "run_times": {"this_property": ["Our DFT code, r²SCAN+rVV10 finite-difference Γ-point phonons with their ground state (8 atoms, 175 k-points): 3.2 min on 16 vCPUs (AMD EPYC).", "Our DFT code, r²SCAN DFPT permittivity and Born charges with their ground state (8 atoms, 175 k-points, 1,400-point k-mesh for the field's response in a reduced basis): 2.9 min on 16 vCPUs (AMD EPYC).", "Together these used 97 vCPU-minutes."]}}